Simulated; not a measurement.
{"step": "CH3CH(CH3)OH* → CH3CH(CH3)O* + H*", "face": "C54-TiSi₂(111)", "about": "Part of a network of reactions for the thermal atomic layer deposition of TiSi2 on itself. The slab was cut from the crystal at rev-vdW-DF2's lattice (a = 4.805, b = 8.267, c = 8.541 Å), and is 6.9 Å thick, with its lowest 42% of atoms held and Si outermost. In rev-vdW-DF2 it had the lowest surface energy of 26 endings of 9 low-index faces that aren't polar, each in its smallest cell, at chemical potentials midway between those of the film's equilibria with its two neighbouring solids. In rev-vdW-DF2's tests of this slab with Cl, CO and an adatom, a finer k-mesh than the energies' moved an energy of adsorption by up to 0.01 eV (1.1%), a wider cell (where the site was the same) by 0.006 eV (0.5%), and more held layers by 0.04 eV (3.5%), where the percentages are of those energies' mean size. The film is taken to be this form of the crystal, though it may grow in another, or be amorphous.", "method": "Plane-wave PAW DFT in our DFT code. rev-vdW-DF2 made the structures and vibrations, from starts that learned potentials proposed, and r²SCAN+rVV10, optB88-vdW and RPBE are single points on those structures. optB88-vdW is close kin to rev-vdW-DF2, so their agreement shows little, and RPBE has no dispersion, so it binds large fragments too weakly. A star marks what is adsorbed. Each fragment is alone in its cell on a clean face, where a film that grows is crowded and rough. Energies are electronic, with no zero-point energy unless they say so. The slab is Ti24Si48, with its lowest 30 atoms held, in a cell of 1.36 nm² by 25 Å, with a dipole correction. Its k-mesh is 2×2 shifted for structures and 3×3 for energies, which are extrapolated from a Gaussian smearing of 0.2 eV. Each energy had a search for lower electronic states. rev-vdW-DF2's also tested for a magnet, and the other methods have spin only where it found one. Wavenumbers are with the slab held still, so by the reduced mass the stretch of a bond to one of its atoms is too low, by up to about half where that atom is much the lighter. Reactants and products are each at their lowest found, and apart, from runs that aren't among those timed here. Free molecules and solids were relaxed in rev-vdW-DF2 too, in cells and meshes of their own, and each method has one cutoff for them and the slab. Atoms count as bonded within 1.22 times the sum of their covalent radii plus 0.1 Å, and hollows of different stacking aren't told apart.", "search": "The learned potential PET-MAD began 18 scans and 40 guesses with the bonds half made, and refined the lowest, which it also tried at 24 other places. Another learned potential climbed from 32 copies of the lowest tops. DFT tried 4 of the lowest paths, and a lower one may exist. Moves between sites and conformers are taken to be faster than the step. One calculator jumped between all these structures, which is the likely cause of any warning on its trajectory's energy.", "known_errors": ["Against 15 barriers of small molecules on Ru, Rh, Ir and NiAl, derived from measurements (three are those of functionals that match molecular beams, one of them RPBE), the mean absolute error was 0.41 eV (46% of the mean size) in rev-vdW-DF2, 0.50 (55%) in r²SCAN+rVV10, 0.35 (39%) in optB88-vdW and 0.16 (18%) in RPBE. On average rev-vdW-DF2 put the 7 from the gas 0.56 eV (77%) too low, the 5 splittings on the surface 0.29 eV (31%) too low and the 3 recombinations 0.28 eV (22%) too high. In rev-vdW-DF2, 29 differences between them of over 0.2 eV (0.87 on average) were 58% off, and 86% had the right sign. So rev-vdW-DF2 missed our pass mark (0.2 eV and 25%, with differences under 50% off and 85% right in sign). RPBE met it. Trends between faces are barely tested. No measured case had a halogen, a precursor or a large ligand, or was on Mo or a silicide.", "A random 162 steps were searched again on PET-MAD alone, about three times as hard and from another seed. In rev-vdW-DF2 its top was over 0.1 eV lower (about 14% of a typical barrier) in 24, and that much higher in 11. Only 10 of the lower ones were converged saddles that lead to the products, and those were at most 0.5 eV lower.", "As a test of the program alone, VASP made r²SCAN+rVV10 single points on the same structures for 1099 steps of smaller fragments without spin. Its barriers differed from our DFT code's by a mean 0.004 eV (0.6% of their mean size), and by at most 0.03."], "outcome": "The top is a saddle that was converged on DFT's forces, with a negative curvature along its mode. DFT relaxations from its two sides gave the structures before and after it. Those could stop at 0.05 eV/Å, so either may be a shelf and no true minimum.", "top_above_the_reactants_eV": {"rev-vdW-DF2": 0.41, "r²SCAN+rVV10": 0.44, "optB88-vdW": 0.41, "RPBE": 0.55, "range": "0.14 eV, 31% of their mean size (0.03 eV without RPBE)"}, "top_above_the_free_molecule_eV": {"rev-vdW-DF2": -0.16, "r²SCAN+rVV10": -0.13, "optB88-vdW": -0.21, "RPBE": 0.61, "range": "0.82 eV, 295% of their mean size (0.08 eV without RPBE)", "signs": "differ, but only by RPBE's"}, "reaction_energy_eV": {"rev-vdW-DF2": -0.85, "r²SCAN+rVV10": -0.94, "optB88-vdW": -0.87, "RPBE": -0.52, "range": "0.42 eV, 53% of their mean size (0.09 eV without RPBE)", "signs": "agree"}, "rates": {"about": "By transition-state theory, at kT/h over the highest in free energy of the top and the two sides, with no tunnelling, diffusion or count of equivalent paths. Where two fragments meet, a constant is per site, and is to be multiplied by both coverages. The adsorbate's atoms vibrate harmonically on a rigid slab, with imaginary modes and those under 50 cm⁻¹ raised to that, which understates the entropy of what is loosely bound.", "°C": [200, 300, 400], "forward": {"rev-vdW-DF2_zero_point_change_to_the_top_eV": -0.18, "rev-vdW-DF2_prefactor_over_the_top_at_300_°C_per_s": "1.2e+12", "log10_rate_constant_per_s": {"rev-vdW-DF2": [9.6, 10.1, 10.4], "r²SCAN+rVV10": [9.3, 9.8, 10.2], "optB88-vdW": [9.6, 10.1, 10.4], "RPBE": [8.1, 8.9, 9.4], "range": [1.5, 1.2, 1.0], "range_without_RPBE": [0.3, 0.3, 0.2]}}, "backward": {"rev-vdW-DF2_zero_point_change_to_the_top_eV": -0.07, "rev-vdW-DF2_prefactor_over_the_top_at_300_°C_per_s": "1.0e+13", "log10_rate_constant_per_s": {"rev-vdW-DF2": [0.2, 2.5, 4.1], "r²SCAN+rVV10": [-1.0, 1.5, 3.2], "optB88-vdW": [0.0, 2.3, 4.0], "RPBE": [2.3, 4.2, 5.6], "range": [3.3, 2.7, 2.4], "range_without_RPBE": [1.2, 1.0, 0.9]}}, "from_the_gas": {"about": "Of an ideal gas that is trapped at every collision, and then either leaves or takes this step, on 15 sites a nm².", "collisions_per_site_and_s_at_10_Pa": [10000.0, 9500.0, 8700.0], "log10_chance_per_collision": {"rev-vdW-DF2": [-1.3, -1.7, -1.9], "r²SCAN+rVV10": [-1.5, -1.9, -2.1], "optB88-vdW": [-0.8, -1.2, -1.6], "RPBE": [-9.5, -8.4, -7.7], "range": [8.7, 7.2, 6.1], "range_without_RPBE": [0.7, 0.7, 0.5]}}}, "in_rev-vdW-DF2": {"apart": {"CH3CH(CH3)OH*": "O to 1 Si", "CH3CH(CH3)O*": "O to 1 Si and 1 Ti", "H*": "H to 1 Si and 1 Ti"}, "along_the_path": {"before": {"eV_against_the_top_on_the_structures_mesh": -0.42, "parting_O11–H12_Å": 0.99, "bonded": "O to 1 Si"}, "top": {"eV_against_the_top_on_the_structures_mesh": 0.0, "parting_O11–H12_Å": 1.31, "bonded": "O to 1 Si"}, "after": {"eV_against_the_top_on_the_structures_mesh": -1.06, "parting_O11–H12_Å": 3.05, "bonded": "O to 1 Si; H to 1 Si and 1 Ti"}}, "at_the_top": {"bonds_to_the_slab_Å": {"O11–Si(s)": [1.82]}, "own_bonds_Å": {"C1–C5": 1.52, "C5–C7": 1.52, "C5–O11": 1.48}, "bader_charge_e": -0.55, "bader_charges_e": {"C1": 0.03, "C5": 0.41, "C7": 0.02, "O11": -1.22}, "work_function_eV": {"clean": 4.68, "with_it": 4.21}, "largest_move_of_a_slab_atom_Å": 0.24, "wavenumbers_cm-1": "1307i 46 58 67 154 182 226 241 272 388 467 544 752 772 882 907 924 1013 1083 1138 1154 1313 1324 1353 1368 1426 1430 1439 1453 2901 2938 2946 3004 3014 3014 3022", "structure_Å": "C1 0.00 0.00 3.38; H2 -0.95 -0.01 3.94; H3 0.06 -0.92 2.79; H4 0.83 0.00 4.10; C5 0.09 1.23 2.50; H6 1.02 1.21 1.91; C7 -0.01 2.54 3.28; H8 0.82 2.61 3.99; H9 0.04 3.40 2.60; H10 -0.96 2.58 3.83; O11 -1.04 1.17 1.55; H12 -1.07 0.11 0.77; Si(s) -1.28 2.33 0.17"}}, "notes": ["No barrier was sought between the gas and its adsorbed state."], "run_times": ["a search for a fragment's poses with the learned potential PET-MAD (84 atoms): 642 s on 16 vCPUs (AMD EPYC).", "a search for a step's saddles with the learned potential PET-MAD (84 atoms): 1,029 s on 16 vCPUs (Intel Xeon).", "rev-vdW-DF2 search for a saddle and its ends in our DFT code, with the learned potential PET-MAD choosing the steps, 2 runs (84 atoms): 540 to 727 s each on 16 vCPUs (AMD EPYC).", "rev-vdW-DF2 relaxation of a slab in our DFT code (72 atoms): 25 s on 16 vCPUs (AMD EPYC).", "rev-vdW-DF2 single point on a slab in our DFT code, with a search for lower electronic states, 3 runs (72 to 84 atoms): 14 to 577 s each on 16 vCPUs (AMD EPYC, Intel Xeon).", "r²SCAN+rVV10 single point on a slab in our DFT code, with a search for lower electronic states, 2 runs (72 to 84 atoms): 85 to 112 s each on 16 vCPUs (AMD EPYC).", "optB88-vdW single point on a slab in our DFT code, with a search for lower electronic states, 2 runs (72 to 84 atoms): 27 to 80 s each on 16 vCPUs (AMD EPYC, Intel Xeon).", "RPBE single point on a slab in our DFT code, with a search for lower electronic states, 2 runs (72 to 84 atoms): 19 to 28 s each on 16 vCPUs (AMD EPYC).", "searches for saddles and their ends with a learned potential, and not DFT (84 atoms): 24 s on one shared H100.", "rev-vdW-DF2 force constants of an adsorbate by finite differences in our DFT code, 2 runs (84 atoms): 456 to 741 s each on 16 vCPUs (AMD EPYC, Intel Xeon)."]}